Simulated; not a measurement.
{"step": "Al(C2H5)2I* → Al(C2H5)2* + I*", "face": "γ-TiAl(110)", "about": "Part of a network of reactions for the thermal atomic layer deposition of TiAl on itself. The slab was cut from the crystal at rev-vdW-DF2's lattice (a = 2.808, c = 4.064 Å), and is 8.4 Å thick, with its lowest 57% of atoms held and Al outermost. Its indices are those of the usual four-atom cell, whose a is √2 times that one. In rev-vdW-DF2 it had the lowest surface energy, by only 1 to 3%, of 8 endings of 5 low-index faces that aren't polar, each in its smallest cell, at chemical potentials midway between those of the film's equilibria with its two neighbouring solids. In rev-vdW-DF2's tests of this slab with Cl, CO and an adatom, a finer k-mesh than the energies' moved an energy of adsorption by up to 0.02 eV (1.3%), a wider cell (where the site was the same) by 0.02 eV (1.4%), and more held layers by 0.09 eV (6.0%), where the percentages are of those energies' mean size. The film is taken to be this form of the crystal, though it may grow in another, or be amorphous. The clean slab has no moment in rev-vdW-DF2, but r²SCAN+rVV10 has a magnetic state that is 5 meV an atom lower, which isn't used.", "method": "Plane-wave PAW DFT in our DFT code. rev-vdW-DF2 made the structures and vibrations, from starts that learned potentials proposed, and r²SCAN+rVV10, optB88-vdW and RPBE are single points on those structures. optB88-vdW is close kin to rev-vdW-DF2, so their agreement shows little, and RPBE has no dispersion, so it binds large fragments too weakly. A star marks what is adsorbed. Each fragment is alone in its cell on a clean face, where a film that grows is crowded and rough. Energies are electronic, with no zero-point energy unless they say so. The slab is Al48Ti36, with its lowest 48 atoms held, in a cell of 1.37 nm² by 27.5 Å, with a dipole correction. Its k-mesh is 2×2 shifted for structures and 3×3 for energies, which are extrapolated from a Gaussian smearing of 0.2 eV. Each energy had a search for lower electronic states. rev-vdW-DF2's also tested for a magnet, and the other methods have spin only where it found one. Wavenumbers are with the slab held still, so by the reduced mass the stretch of a bond to one of its atoms is too low, by up to about half where that atom is much the lighter. Reactants and products are each at their lowest found, and apart, from runs that aren't among those timed here. Free molecules and solids were relaxed in rev-vdW-DF2 too, in cells and meshes of their own, and each method has one cutoff for them and the slab. Atoms count as bonded within 1.22 times the sum of their covalent radii plus 0.1 Å, and hollows of different stacking aren't told apart.", "search": "The learned potential PET-MAD began 18 scans and 40 guesses with the bonds half made, and refined the lowest, which it also tried at 24 other places. Another learned potential climbed from 32 copies of the lowest tops. DFT tried 4 of the lowest paths, and a lower one may exist. Moves between sites and conformers are taken to be faster than the step. One calculator jumped between all these structures, which is the likely cause of any warning on its trajectory's energy.", "known_errors": ["Against 15 barriers of small molecules on Ru, Rh, Ir and NiAl, derived from measurements (three are those of functionals that match molecular beams, one of them RPBE), the mean absolute error was 0.41 eV (46% of the mean size) in rev-vdW-DF2, 0.50 (55%) in r²SCAN+rVV10, 0.35 (39%) in optB88-vdW and 0.16 (18%) in RPBE. On average rev-vdW-DF2 put the 7 from the gas 0.56 eV (77%) too low, the 5 splittings on the surface 0.29 eV (31%) too low and the 3 recombinations 0.28 eV (22%) too high. In rev-vdW-DF2, 29 differences between them of over 0.2 eV (0.87 on average) were 58% off, and 86% had the right sign. So rev-vdW-DF2 missed our pass mark (0.2 eV and 25%, with differences under 50% off and 85% right in sign). RPBE met it. Trends between faces are barely tested. No measured case had a halogen, a precursor or a large ligand, or was on Mo or a silicide.", "In all 26 whole reactions that were checked against tabulated enthalpies (of metal halides, carbonyls and RuO₄), all four methods put the way from the gaseous precursor to the film too far uphill, by a mean 1.6 to 1.9 eV a molecule (47% to 57% of the mean size). Their spread doesn't show this error, and how it's shared among the steps is unknown.", "A random 162 steps were searched again on PET-MAD alone, about three times as hard and from another seed. In rev-vdW-DF2 its top was over 0.1 eV lower (about 14% of a typical barrier) in 24, and that much higher in 11. Only 10 of the lower ones were converged saddles that lead to the products, and those were at most 0.5 eV lower.", "As a test of the program alone, VASP made r²SCAN+rVV10 single points on the same structures for 1099 steps of smaller fragments without spin. Its barriers differed from our DFT code's by a mean 0.004 eV (0.6% of their mean size), and by at most 0.03."], "outcome": "In DFT a rough band between a minimum of the reactants and one of the products showed no saddle above both, so the top is the highest minimum on it.", "top_above_the_reactants_eV": {"rev-vdW-DF2": 0.0, "r²SCAN+rVV10": 0.0, "optB88-vdW": 0.0, "RPBE": 0.0, "range": "0.00 eV, of values near zero (0.00 eV without RPBE)"}, "top_above_the_free_molecule_eV": {"rev-vdW-DF2": -1.48, "r²SCAN+rVV10": -1.63, "optB88-vdW": -1.48, "RPBE": -0.35, "range": "1.28 eV, 104% of their mean size (0.15 eV without RPBE)", "signs": "agree"}, "rates": {"about": "By transition-state theory, at kT/h over the highest in free energy of the top and the two sides, with no tunnelling, diffusion or count of equivalent paths. Where two fragments meet, a constant is per site, and is to be multiplied by both coverages. The adsorbate's atoms vibrate harmonically on a rigid slab, with imaginary modes and those under 50 cm⁻¹ raised to that, which understates the entropy of what is loosely bound.", "°C": [200, 300, 400], "forward": "In every method its free energy only falls, so it's at the theory's ceiling of kT/h, about 1e13 per s.", "from_the_gas": {"about": "Of an ideal gas that is trapped at every collision, and then either leaves or takes this step, on 15 sites a nm².", "collisions_per_site_and_s_at_10_Pa": [5500.0, 5000.0, 4600.0], "log10_chance_per_collision": {"rev-vdW-DF2": [0.0, 0.0, 0.0], "r²SCAN+rVV10": [0.0, 0.0, 0.0], "optB88-vdW": [0.0, 0.0, 0.0], "RPBE": [-2.0, -2.4, -2.7], "range": [2.0, 2.4, 2.7], "range_without_RPBE": [0.0, 0.0, 0.0]}}}, "in_rev-vdW-DF2": {"apart": {"Al(C2H5)2I*": "Al to 3 Al and 1 Ti; C to 1 Al; I to 1 Al", "I*": "I to 2 Al"}, "along_the_path": {"before": {"eV_against_the_top_on_the_structures_mesh": 0.0, "parting_Al1–I16_Å": 2.96, "bonded": "Al to 3 Al and 1 Ti; C to 1 Al; I to 1 Al"}, "top": {"eV_against_the_top_on_the_structures_mesh": 0.0, "parting_Al1–I16_Å": 2.96, "bonded": "Al to 3 Al and 1 Ti; C to 1 Al; I to 1 Al"}, "after": {"eV_against_the_top_on_the_structures_mesh": -0.22, "parting_Al1–I16_Å": 3.97, "bonded": "Al to 4 Al and 1 Ti; C to 1 Al; I to 2 Al"}}, "at_the_top": {"bonds_to_the_slab_Å": {"Al1–Al(s)": [2.61, 2.97, 3.0], "Al1–Ti(s)": [2.85], "C2–Al(s)": [2.23], "I16–Al(s)": [2.74]}, "own_bonds_Å": {"Al1–C2": 2.24, "C2–C5": 1.53, "Al1–C9": 2.0, "C9–C12": 1.52, "Al1–I16": 2.96}, "bader_charge_e": -0.97, "bader_charges_e": {"Al1": 1.31, "C2": -0.84, "C5": 0.03, "C9": -0.62, "C12": 0.02, "I16": -0.71}, "work_function_eV": {"clean": 4.29, "with_it": 4.36}, "d_band_centre_of_the_bonded_atoms_when_clean_eV": 1.13, "largest_move_of_a_slab_atom_Å": 0.18, "wavenumbers_cm-1": "16 30 54 76 82 92 98 119 135 139 162 179 218 256 280 298 354 507 554 597 885 898 929 956 980 1005 1150 1174 1204 1215 1346 1360 1376 1385 1429 1431 1436 1446 2810 2877 2896 2900 2926 2936 2950 2960 2962 3015", "structure_Å": "Al1 0.00 0.00 1.61; C2 1.79 1.10 2.38; H3 1.94 0.22 3.03; H4 2.83 1.23 2.00; C5 1.45 2.34 3.22; H6 0.63 2.14 3.92; H7 1.12 3.18 2.59; H8 2.32 2.69 3.80; C9 -0.09 -1.33 3.10; H10 -0.01 -0.73 4.02; H11 0.84 -1.93 3.04; C12 -1.30 -2.26 3.19; H13 -1.32 -2.97 2.34; H14 -1.28 -2.88 4.11; H15 -2.25 -1.71 3.20; I16 -2.19 1.58 2.84; Ti(s) -0.26 -0.30 -1.21; Al(s) 1.86 1.12 0.16; Al(s) -2.35 1.09 0.15; Al(s) 1.82 -1.73 -0.03"}}, "notes": ["Al(C2H5)2* has no energy, as it relaxed to Al(C2H5)* + C2H5*.", "Past the top further bonds part, to give Al(C2H5)* + C2H5* + I*, so the path doesn't end at the equation's products, and any backward rate follows only from detailed balance.", "No barrier was sought between the gas and its adsorbed state."], "run_times": ["a search for a fragment's poses with the learned potential PET-MAD (100 atoms): 1,005 s on 16 vCPUs (AMD EPYC).", "a search for a step's saddles with the learned potential PET-MAD (100 atoms): 1,831 s on 16 vCPUs (Intel Xeon).", "rev-vdW-DF2 search for a saddle and its ends in our DFT code, with the learned potential PET-MAD choosing the steps, 2 runs (100 atoms): 624 to 2,858 s each on 16 vCPUs (AMD EPYC, Intel Xeon).", "rev-vdW-DF2 relaxation of a slab in our DFT code (84 atoms): 24 s on 16 vCPUs (AMD EPYC).", "rev-vdW-DF2 single point on a slab in our DFT code, with a search for lower electronic states, 3 runs (84 to 100 atoms): 22 to 916 s each on 16 vCPUs (AMD EPYC, Intel Xeon).", "r²SCAN+rVV10 single point on a slab in our DFT code, with a search for lower electronic states, 2 runs (84 to 100 atoms): 122 to 365 s each on 16 vCPUs (AMD EPYC, Intel Xeon).", "optB88-vdW single point on a slab in our DFT code, with a search for lower electronic states, 2 runs (84 to 100 atoms): 37 to 156 s each on 16 vCPUs (AMD EPYC, Intel Xeon).", "RPBE single point on a slab in our DFT code, with a search for lower electronic states, 2 runs (84 to 100 atoms): 27 to 52 s each on 16 vCPUs (AMD EPYC).", "searches for saddles and their ends with a learned potential, and not DFT (100 atoms): 23 s on one shared H100.", "rev-vdW-DF2 force constants of an adsorbate by finite differences in our DFT code, 3 runs (100 atoms): 478 to 1,083 s each on 16 vCPUs (AMD EPYC, Intel Xeon)."]}